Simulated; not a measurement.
{"formula": "BaSb2", "space_group": "P2_1/m", "property": "surface energy and work function", "of": {"face": "(0 0 1)", "termination": "Sb, with Ba at 1.04 Å beneath it as cut"}, "method": {"name": "r²SCAN+rVV10 on a slab", "program": "dft", "known_error": "In our r²SCAN tests, work functions were 0.2 eV too low on average and up to 0.7 (37 faces of 16 crystals), and five elements' mean surface energies within 21% of measurement; compounds' are untested."}, "notes": ["The surface stress is rough: in our test on one face of a metal, it went from 0.8 to 1.9 N/m with the mesh and the thickness.", "The cut breaks 17.6 Ba–Sb (3.87 to 4.01 Å) and 8.8 Sb–Sb (2.92 Å) bonds per nm², for the two new faces together.", "The slab is bare and stoichiometric. A learned potential (PET-OMat) chose its cut and starting positions, from which r²SCAN+rVV10 relaxed it. A reconstruction may have been missed, and no other thickness was tried.", "The values leave out spin–orbit coupling."], "caution": "Some of these results are doubtful; see the notes after them.", "structure": {"cell": {"a": 5.194, "b": 4.388, "c": 9.469, "beta": 101.13}, "sites": [["Ba", "2e", 0.0859, 0.25, 0.2152], ["Sb", "2e", 0.4536, 0.25, 0.8965], ["Sb", "2e", 0.6704, 0.25, 0.4782]], "relaxed_in": "r²SCAN+rVV10", "starting_structure": "a calculated one from the Materials Project", "slab": {"atoms": 12, "thickness_A": 18.6, "surface_cell": {"a": 4.39, "b": 5.19, "gamma": 90.0}}}, "values": {"surface_energy_J_per_m2": 0.75, "work_function_eV": 3.13, "tensile_surface_stress_averaged_over_directions_N_per_m": -1.8, "outer_atoms_move_out_from_slab_middle_A": {"Sb": -0.47}}, "ground_state": {"method": "r²SCAN+rVV10", "program": "dft", "energy_above_hull_meV_per_atom": 0, "magnetic_order": "none"}, "notes_on_the_results": {"notes": ["Relaxing forms new Sb–Sb bonds of 2.81 Å in place of severed ones.", "It moves Sb atoms by up to 1.5 Å, so the values are of a face that has rearranged, and may no longer end as it was cut.", "Another cut of this face gives 0.72 J/m², as the mean of its two sides.", "Another cut of this face gives 0.87 J/m², as the mean of its two sides.", "The remaining notes are on the crystal's structure and ground state.", "The ground state's bands, in r²SCAN+rVV10, touch or overlap only slightly, and that functional can close a real gap."]}, "run_times": {"this_property": ["The learned potential PET-OMat, first guess at the structure, which DFT may not use (6 atoms): 9 s on 4 vCPUs (AMD EPYC).", "The learned potential PET-OMat, screening and relaxations of candidate slabs, 3 runs (at most 112 atoms): from 32 s (1 face) to 2.0 min (14 faces) on 16 vCPUs, summing to 3.1 min.", "r²SCAN+rVV10 relaxation in a fixed cell, 5 runs (cell with vacuum): from 23 s (12 atoms, 63 k-points, 7 steps) to 1.8 min (24 atoms, 36 k-points, 7 steps) on 16 vCPUs (AMD EPYC), summing to 4.5 min.", "r²SCAN+rVV10 single point, 9 runs: from 15 s (6 atoms, 1,014 k-points) to 66 s (24 atoms, 64 k-points, cell with vacuum) on 16 vCPUs (AMD EPYC), summing to 4.5 min.", "Together these used 3.2 vCPU-hours.", "These runs were for 5 cuts of its faces together."]}}